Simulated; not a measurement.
{"formula": "RbCr3Te5", "space_group": "C2/m", "property": "electric field gradients and quadrupole couplings", "method": {"name": "r²SCAN+rVV10", "program": "dft", "known_error": "In our tests on 74 crystals, none a known magnet or with a U, 83 quadrupole couplings lay typically 10% from the measured ones, but small ones can be far off, and in four salts with nearly degenerate d orbitals Fe's Mössbauer splittings were mostly 1.6 to 3 times too large."}, "notes": ["The gradients are for atoms at rest. Vzz is the tensor's principal value of largest size. A coupling is the size of eQVzz/h, for the isotope's tabulated quadrupole moment Q (Stone, IAEA, INDC(NDS)-0833, 2021). A site's number counts its element's sites in the structure's order.", "Spin–orbit coupling is left out, which can move the gradients at and beside Te. In our tests it moved some heavy elements' by next to nothing, and Bi's in Bi₂Se₃ by over half.", "The gradients are those of the magnetic state, whose order, uneven filling of the orbitals or slight distortion can give a site a gradient or an asymmetry that the structure's symmetry forbids. Where it makes a site's atoms differ, the largest is given. An NQR line leaves out the hyperfine field of that order, which would split it.", "The remaining notes are on the crystal's structure and ground state.", "r²SCAN+rVV10 can choose the wrong magnetic order, or give one to a crystal that really has none."], "caution": "Some of these results are doubtful; see the notes after them.", "values": {"sites": {"Rb": {"Vzz_1e21_V_per_m2": -3.65, "asymmetry": 0.72, "Vzz_axis": "at 34° to its shortest bond (to Te)", "isotope": "87Rb", "quadrupole_coupling_size_MHz": 11.8, "highest_NQR_line_MHz": 6.37}, "Cr1": {"Vzz_1e21_V_per_m2": 2.06, "asymmetry": 0.6, "isotope": "53Cr", "quadrupole_coupling_size_MHz": 7.48, "highest_NQR_line_MHz": 3.96}, "Cr2": {"Vzz_1e21_V_per_m2": 0.95, "asymmetry": 0.75, "isotope": "53Cr", "quadrupole_coupling_size_MHz": 3.44, "highest_NQR_line_MHz": 1.87}, "Cr3": {"Vzz_1e21_V_per_m2": -0.81, "asymmetry": 0.66, "isotope": "53Cr", "quadrupole_coupling_size_MHz": 2.93, "highest_NQR_line_MHz": 1.57}, "Cr4": {"Vzz_1e21_V_per_m2": -1.59, "asymmetry": 0.01, "isotope": "53Cr", "quadrupole_coupling_size_MHz": 5.77, "highest_NQR_line_MHz": 2.89}, "Te1": {"Vzz_1e21_V_per_m2": -10.4, "asymmetry": 0.23}, "Te2": {"Vzz_1e21_V_per_m2": 4.21, "asymmetry": 1.0}, "Te3": {"Vzz_1e21_V_per_m2": -8.5, "asymmetry": 0.17}, "Te4": {"Vzz_1e21_V_per_m2": -6.74, "asymmetry": 0.7}, "Te5": {"Vzz_1e21_V_per_m2": 11.3, "asymmetry": 0.56}}}, "structure": {"cell": {"a": 21.558, "b": 4.03, "c": 13.945, "beta": 123.43}, "sites": [["Rb", "4i", 0.2473, 0, 0.3372], ["Cr", "2a", 0, 0, 0], ["Cr", "2c", 0, 0, 0.5], ["Cr", "4i", 0.3379, 0, 0.1139], ["Cr", "4i", 0.4896, 0, 0.7346], ["Te", "4i", 0.0762, 0, 0.8953], ["Te", "4i", 0.0929, 0, 0.4168], ["Te", "4i", 0.246, 0, 0.8837], ["Te", "4i", 0.418, 0, 0.8461], ["Te", "4i", 0.4218, 0, 0.3514]], "relaxed_in": "r²SCAN+rVV10", "starting_structure": "a guess, made by putting other elements into another crystal's structure, and relaxing or resizing it with learned potentials"}, "ground_state": {"method": "r²SCAN+rVV10", "program": "dft", "energy_above_hull_meV_per_atom": 0, "magnetic_order": "ferrimagnetic", "kind_of_order_is_decided_in_this_method": false}, "notes_on_the_results": {"notes": ["Where the asymmetry is near 1, Vzz's sign and axis say little.", "The remaining notes are on the crystal's structure and ground state.", "The magnetic order is undecided, since the lowest states are too close to rank with confidence.", "The gap depends on the order: in r²SCAN+rVV10 and on the same k-points, another state, with a net moment of 9.0 μB per formula unit, has no gap.", "Calculated moments can open a gap as narrow as this crystal's in one that is really a metal, as r²SCAN's do in TaSe₂, though a real gap may also be wider."]}, "run_times": {"this_property": ["r²SCAN+rVV10 single point with electric field gradients (18 atoms, 192 k-points, spin-polarised): 2.3 min on 16 vCPUs (Intel Xeon)."]}}